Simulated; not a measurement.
{"formula": "CuAu2GeTe4", "space_group": "I-4", "property": "Bader charges", "method": {"name": "r²SCAN+rVV10, with Bader's analysis of the density", "program": "our DFT code", "known_error": "In our tests on over 100 crystals, our DFT code's and VASP's mean charges of an element differed by 0.01 e in the median, and by about 0.3 e at most, in perchlorates, where our DFT code's match a calculation with all the electrons."}, "notes": ["A Bader charge is not an oxidation state: in a salt it's usually smaller, and in an alloy it also counts how the atoms share the space.", "Our own script averages the atoms' charges, and gives any maximum of the density on a bond between two like atoms of a non-metal or metalloid to those atoms.", "Electrons between the atoms, as in an electride, count as an atom's unless the density has a maximum there.", "The values leave out spin–orbit coupling."], "structure": {"cell": {"a": 6.138, "c": 12.005}, "sites": [["Cu", "2a", 0, 0, 0], ["Au", "2b", 0, 0, 0.5], ["Au", "2c", 0, 0.5, 0.25], ["Ge", "2d", 0, 0.5, 0.75], ["Te", "8g", 0.235, 0.2429, 0.8794]], "relaxed_in": "r²SCAN+rVV10", "starting_structure": "a calculated one from the Alexandria database"}, "values": {"mean_charges_e": {"Cu": 0.19, "Au": -0.27, "Ge": 0.39, "Te": -0.01}, "mean_basin_volumes_Å3": {"Cu": 16.6, "Au": 28.1, "Ge": 21.5, "Te": 32.9}}, "ground_state": {"method": "r²SCAN+rVV10", "program": "our DFT code", "energy_above_hull_meV_per_atom": 55, "magnetic_order": "none"}, "run_times": {"this_property": ["Our DFT code, r²SCAN+rVV10 single point with Bader charges (8 atoms, 432 k-points): 22 s on 16 vCPUs (AMD EPYC)."]}}